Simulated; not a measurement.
{"formula": "SrRhZn", "space_group": "P4/nmm", "property": "electric field gradients and quadrupole couplings", "method": {"name": "r²SCAN", "program": "dft", "known_error": "In our tests on 74 crystals, 83 quadrupole couplings of various elements lay typically 10% from the measured ones, and within 25% four times in five, though small ones can be far off."}, "notes": ["The gradients are for atoms at rest. Vzz is the tensor's principal value of largest size. A coupling is the size of eQVzz/h, for the isotope's tabulated quadrupole moment Q (Stone, IAEA, INDC(NDS)-0833, 2021)."], "caution": "Some of these results are doubtful; see the notes after them.", "structure": {"origin_choice": 2, "cell": {"a": 4.552, "c": 6.842}, "sites": [["Sr", "2c", 0.25, 0.25, 0.3031], ["Rh", "2a", 0.75, 0.25, 0], ["Zn", "2c", 0.25, 0.25, 0.8386]], "relaxed_in": "r²SCAN", "starting_structure": "a guess, made by putting other elements into another crystal's structure, and relaxing or resizing it with learned potentials"}, "values": {"sites": {"Sr": {"Vzz_1e21_V_per_m2": 0.78, "asymmetry": 0.0, "isotope": "87Sr", "quadrupole_coupling_size_MHz": 5.77, "highest_NQR_line_MHz": 0.962}, "Rh": {"Vzz_1e21_V_per_m2": 6.59, "asymmetry": 0.0}, "Zn": {"Vzz_1e21_V_per_m2": 5.08, "asymmetry": 0.0, "Vzz_axis": "along c", "isotope": "67Zn", "quadrupole_coupling_size_MHz": 15.0, "highest_NQR_line_MHz": 4.49}}}, "ground_state": {"method": "r²SCAN", "program": "dft", "energy_above_hull_meV_per_atom": 11, "magnetic_order": "none"}, "notes_on_the_results": {"notes": ["At Sr and Rh, a coarser mesh of k-points may change the gradient by up to a quarter, or by 0.04 × 10²¹ V/m² where it is small.", "The remaining notes are on the crystal's structure and ground state.", "Learned potentials relaxed some other structures of this formula and put them higher, and DFT didn't calculate them, so one may still be lower."]}, "run_times": {"this_property": ["r²SCAN single point with electric field gradients (6 atoms, 2,704 k-points): 12 s on 16 vCPUs (AMD EPYC).", "r²SCAN single point with electric field gradients (6 atoms, 1,372 k-points): 24 s on 4 vCPUs (AMD EPYC).", "Together these used 4.8 vCPU-minutes."]}}